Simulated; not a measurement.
{"formula": "In2SnSiP4", "space_group": "Fmm2", "property": "orbital make-up of the electronic states", "method": {"name": "r²SCAN, with Löwdin's projections of the states", "program": "our DFT code", "known_error": "In our tests on 61 crystals, our DFT code and VASP agreed within 0.05 eV on a centre and 1 point on a share nine times in ten, but another choice of orbitals often changes a share by 10 to 60% of itself, and typically moves a centre by 0.1 eV, or by 0.3 for an early metal's d and 0.7 for a metal's p."}, "notes": ["Our DFT code projects the states on free atoms' orbitals, made orthogonal by Löwdin's method, and our own script averages over energy, so counts and shares are approximate.", "A shell's centre is the mean energy of the middle 80% of its filled states, over all its element's atoms, and its marks are the means around their 10% and 90% points. Its count includes its share of the bonds, so a formally empty shell has one too.", "Energies are from the Fermi level, and states are counted down to −17 eV. A shell may have gaps between its marks, so its centre is a mean and needn't be a level. Weight in a distant band can pull a mark far out, and the centre too.", "Densities of states are of both spins, and are converged to about 5%, except beside narrow peaks and in dips. Those at the Fermi level are averaged over about 0.1 eV, so beside a steep edge they take in its tail.", "The rest of the states lies in shells that aren't named, such as most elements' outer s, or in no orbital, as between the atoms.", "These states are calculated without spin–orbit coupling, which would split In 5p and Sn 5p.", "The remaining notes are on the crystal's structure and ground state.", "r²SCAN puts grey tin, the reference for Sn, about 0.1 eV per atom too far below white tin, the metal (against the real difference in Mehl et al., arXiv:2010.07168). So a metal's formation energy can be about 0.1 eV too high for each Sn atom, as our fit to measured intermetallics also finds, with a wide scatter. That changes its energy above the hull only where elemental Sn is a competing phase."], "structure": {"cell": {"a": 7.912, "b": 9.276, "c": 10.29}, "sites": [["In", "8b", 0.25, 0.25, 0], ["Sn", "4a", 0, 0, 0.2132], ["Si", "4a", 0, 0, 0.7509], ["P", "8c", 0, 0.2145, 0.6532], ["P", "8d", 0.235, 0, 0.8783]], "relaxed_in": "r²SCAN", "starting_structure": "a calculated one from the Alexandria database"}, "values": {"filled_shells": {"In 5s": {"electrons_per_atom": 1.0, "centre_eV": -6.88, "lower_mark_eV": -11.9, "upper_mark_eV": -3.8}, "In 5p": {"electrons_per_atom": 1.7, "centre_eV": null, "lower_mark_eV": null, "upper_mark_eV": -2.1}, "Sn 5s": {"electrons_per_atom": 1.7, "centre_eV": -6.45, "lower_mark_eV": -10.9, "upper_mark_eV": -0.9}, "Sn 5p": {"electrons_per_atom": 2.0, "centre_eV": null, "lower_mark_eV": null, "upper_mark_eV": -1.0}, "Si 3p": {"electrons_per_atom": 2.5, "centre_eV": null, "lower_mark_eV": null, "upper_mark_eV": -2.5}, "P 3p": {"electrons_per_atom": 3.8, "centre_eV": -3.85, "lower_mark_eV": -7.4, "upper_mark_eV": -1.7}}, "states_at_the_fermi_level_per_eV_per_atom": 0.062, "mean_states_per_eV_per_atom_in_ranges_from_the_fermi_level": {"−1.5 to 0 eV": 0.17, "−0.3 to 0 eV": 0.093, "0 to 0.3 eV": 0.046, "0 to 1.5 eV": 0.3}, "shares_at_the_fermi_level_percent": {"P 3p": 35, "In 5s": 14, "Sn 5s": 13, "Sn 5p": 12, "In 5p": 8, "Si 3p": 4, "the rest": 14}, "states_at_the_fermi_level_per_eV_per_atom_of_its_element": {"In 5s": 0.035, "In 5p": 0.02, "Sn 5s": 0.064, "Sn 5p": 0.059, "Si 3p": 0.019, "P 3p": 0.043}}, "ground_state": {"method": "r²SCAN", "program": "our DFT code", "energy_above_hull_meV_per_atom": 93, "magnetic_order": "none"}, "notes_on_the_results": {"notes": ["Part of In 5p lies far down, among the s bands, which pull its lower mark down to −12.1 eV, and can pull its centre too, which comes out at −5.37 eV, so neither is given as a value.", "Part of Sn 5p lies far down, among the s bands, which pull its lower mark down to −10.8 eV, and can pull its centre too, which comes out at −4.19 eV, so neither is given as a value.", "Part of Si 3p lies far down, among the s bands, which pull its lower mark down to −11.6 eV, and can pull its centre too, which comes out at −6.27 eV, so neither is given as a value.", "Within 1.5 eV of the Fermi level the density of states, per eV and atom and averaged over about 0.1 eV, is highest (0.56) at the upper end of that range. Within 1.5 eV of the Fermi level it is lowest (0.045) at +0.15 eV."]}, "run_times": {"this_property": ["Our DFT code, r²SCAN single point with density of states (8 atoms, 7×7×7 k-mesh, 13×13×13 k-mesh for the density of states): 32 s on 16 vCPUs (AMD EPYC)."]}}